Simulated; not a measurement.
{"formula": "BaUTe4", "space_group": "C2/m", "property": "plasma frequency and Fermi velocity", "method": {"name": "r²SCAN+rVV10", "program": "The DFT code and BoltzTraP2 26.3.1", "known_error": "In our tests on 28 metals, its plasma frequencies missed the measured ones by 13% in the median and were mostly too high, most of all in the magnets Fe and FeSn, at 1.7 and 2.6 times the measured."}, "notes": ["BoltzTraP2 interpolated the bands from 1014 irreducible k-points. The sums over the Fermi surface are at 300 K, without spin–orbit coupling. The plasma frequency is Drude's, unscreened. All electrons are taken to have one mean free path λ, which isn't calculated. Correlations that make electrons heavier are left out.", "In reality an actinide's 5f bands are much changed by spin–orbit coupling and by correlation, which are left out, so these figures are only a rough guide wherever those bands reach the Fermi level.", "These are the figures of the magnetic order that is given, and can change much with that order.", "The remaining notes are on the crystal's structure and ground state.", "A partly filled 5f shell has several states in r²SCAN, and a calculation can end in one that is up to 0.1 eV per atom above the lowest, with another gap and another ranking of the magnetic orders. In our tests, r²SCAN's volumes for metals with moments on uranium ran from 4% too small to 7% too large.", "DFT can miss strong correlation in the 5f bands of uranium, so the real states at the Fermi level may be quite different.", "r²SCAN+rVV10 can give a metal moments that are too large, or that the real one lacks, and can choose the wrong order."], "caution": "Some of these results are doubtful; see the notes after them.", "structure": {"cell": {"a": 16.161, "b": 6.309, "c": 10.456, "beta": 128.88}, "sites": [["Ba", "4i", 0.1014, 0, 0.3057], ["U", "4i", 0.3604, 0, 0.2242], ["Te", "4i", 0.0988, 0, 0.6534], ["Te", "4i", 0.3882, 0, 0.552], ["Te", "8j", 0.1422, 0.2493, 0.0426]], "relaxed_in": "r²SCAN+rVV10", "starting_structure": "a calculated one from the Materials Project"}, "values": {"plasma_frequency_eV": 2.49, "rms_fermi_velocity_1e5_m_per_s": 4.29, "resistivity_times_mean_free_path_1e-16_ohm_m2": 66.0, "lowest_plasma_frequency_eV": 0.26, "highest_plasma_frequency_eV": 4.29, "resistivity_times_mean_free_path_along_best_axis_1e-16_ohm_m2": 24.0, "resistivity_times_mean_free_path_along_worst_axis_1e-16_ohm_m2": 588, "spin_polarisation_of_current_percent": -72}, "ground_state": {"method": "r²SCAN+rVV10", "program": "dft", "energy_above_hull_meV_per_atom": 0, "magnetic_order": "ferromagnetic", "kind_of_order_is_decided_in_this_method": false}, "notes_on_the_results": {"notes": ["The plasma frequency is 4.29 eV along b, 0.35 at 13° from the normal to the ab plane and 0.26 at 13° from a, with a root mean square of 2.49.", "The resistivity times λ is 24.0 × 10⁻¹⁶ Ω m² along b, 482 at 15° from the normal to the bc plane and 588 at 15° from c, with a harmonic mean of 66.0.", "The mean plasma frequency is 0.93 eV for the majority spin and 2.31 eV for the minority spin, which add in squares. In these sums the two spins have 0.41 and 0.04 states per eV and atom, with root-mean-square velocities of 1.67 and 13.9 × 10⁵ m/s. With one relaxation time, the current's spin polarisation is 72%, in favour of the minority spin.", "Its free electrons move almost only along one direction. Such a metal often opens a gap by a Peierls distortion, which needs a larger cell or less symmetry than the relaxation allows.", "The remaining notes are on the crystal's structure and ground state.", "The ground state's moments on uranium are the spins alone, without the orbital moments that spin–orbit coupling brings. The real moments on uranium, and their order, may be quite different, and in many such metals they vanish.", "The magnetic order is undecided, since the lowest states are too close to rank with confidence.", "Spin–orbit coupling takes the ground state's density of states at the Fermi level from 0.44 to 0.23 per eV per atom."]}, "run_times": {"this_property": ["r²SCAN+rVV10 single point with band energies, 8 runs (12 atoms, 256 k-points, spin-polarised): from 24 min (bands at 418 k-points) to 32 min (bands at 507 k-points) on 16 vCPUs (AMD EPYC), summing to 3.7 h.", "BoltzTraP2, band interpolation and Boltzmann transport, 4 runs (12 atoms, 10 bands): from 4 s (418 irreducible k-points) to 9 s (1,014 irreducible k-points) on 4 vCPUs, summing to 24 s.", "Together these used 59 vCPU-hours."]}}